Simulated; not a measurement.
{"formula": "PtSiS", "space_group": "Pbca", "property": "band gap", "method": {"name": "HSE06, without phonons or spin–orbit coupling, but for the values that name the coupling", "program": "dft", "known_error": "In our tests on nine compounds of Pd, Pt or Ir without moments, none an oxide, fluoride or chloride, HSE06 missed the measured gap by 0.3 eV on average, either way."}, "notes": ["HSE06's band edges were sought on its k-mesh, at points where the ground state's bands lie at or near their edges, and where its own levels pointed to a narrower gap. So a place that symmetry doesn't fix is usually taken from those bands, and is only rough.", "The change that spin–orbit coupling makes to the gap is from HSE06 made self-consistent with it.", "Coordinates of k are in the reciprocal axes of the conventional cell."], "structure": {"cell": {"a": 5.802, "b": 5.831, "c": 11.79}, "sites": [["Pt", "8c", 0.0131, 0.1977, 0.1216], ["Si", "8c", 0.1112, 0.6821, 0.5686], ["S", "8c", 0.1127, 0.0998, 0.3251]], "relaxed_in": "r²SCAN", "starting_structure": "a guess, made by putting other elements into another crystal's structure, and relaxing or resizing it with learned potentials"}, "values": {"band_gap_eV": 1.8, "gap_type": "indirect", "valence_top_at": "near k = (0.46, 0, 0)", "conduction_bottom_at": "near k = (0.4, 0.32, 0)", "least_direct_gap_eV": 2.02, "least_direct_gap_at": "near k = (0.38, 0.35, 0)", "band_gap_with_spin_orbit_eV": 1.85, "least_direct_gap_with_spin_orbit_eV": 2.05}, "ground_state": {"method": "r²SCAN", "program": "dft", "energy_above_hull_meV_per_atom": 5, "band_gap_eV": 1.39, "band_gap_with_spin_orbit_eV": 1.43, "magnetic_order": "none"}, "notes_on_the_results": {"notes": ["The remaining notes are on the crystal's structure and ground state.", "The crystal lies 5 meV per atom above another structure of this formula, one built by analogy with a form of PtGeS, in space group Pca2_1."]}, "run_times": {"this_property": ["HSE06 single point with band energies (24 atoms, 75 k-points, bands at 11 k-points): 72 s on 32 vCPUs (Intel Xeon).", "HSE06 single point with band energies (24 atoms, 8 k-points, bands at 3 k-points): 16 s on 16 vCPUs (Intel Xeon).", "HSE06+SOC single point with band energies (24 atoms, 8 k-points, bands at 3 k-points): 1.8 min on 32 vCPUs (Intel Xeon).", "Together these used 1.7 vCPU-hours."]}}